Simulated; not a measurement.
{"material": "amorphous SiO₂/largely crystalline HfO₂ with an oxide layer of 75% Mg and 25% Ta", "family": "dipole layers between amorphous silica and largely crystalline hafnia", "design": {"dopant": "Mg", "codopant": "Ta", "share": 25}, "added_cations_1e14_per_cm2": {"Mg": 5.44, "Ta": 1.81}, "method": "Learned potentials made this structure. NEP89 quenched the two films, and PET-MAD relaxed them, and then, with every mass set to 25 u, melted the middle of the stack at 5000 K, held it at 3200 K for 4.5 ps, cooled it to 1400 K in 9 ps and then to 100 K, and relaxed it. r²SCAN at 500 eV (PAW, Γ point, dipole correction) then relaxed it for up to 12 steps, towards 0.12 eV/Å. Atoms tagged 0 stayed where the potentials put them, and those tagged 2 moved as one body. The undoped stacks' and crystalline oxides' values were calculated beforehand in the DFT code, with the same PAW files. A threshold shift is the vacuum step of a blank, which is the same stack with a layer of HfO₂, less this stack's.", "check_against_measurements": "This method missed its check: for six elements, differences between mean shifts were 0.32 V off, where 0.25 was allowed and predicting no change gives 0.44. That supports a large change's direction, and not its size. The other quantities are unchecked.", "limits": "There is no silicon channel, gate metal or fixed charge, and the layer was put at the interface by hand. The potentials have no explicit long-range electrostatics. PET-MAD's energies favour large dipoles more than r²SCAN's do, so it probably exaggerates differences between layers. The slab's free faces can set its gap. The melt's height is fixed by an assumed volume for each oxide, which the added thickness mostly repeats.", "note": "This is one small glass. Its step scatters from glass to glass by 0.6 to 1.2 V, depending on the layer, so only the mean of many is a prediction. A state's shares are as the DFT code divides it among the atoms, and another division would give other shares.", "zero_of_the_shifts": "The blank only adds HfO₂ to HfO₂, which should shift nothing, yet its vacuum step lies 0.26 ± 0.05 V from that of the stack with no layer, for an unknown cause. So the zero of these shifts is unsure by about that much, and those from the blank were mostly more negative than the measured ones.", "threshold_shift_of_all_cells_V": {"mean": -0.267, "standard_error": 0.081, "cells": 128, "mean_from_the_stack_with_no_layer": -0.003}, "r2SCAN": {"vacuum_step_hafnia_less_silica_eV": -0.798, "slab_gap_eV": 3.89, "highest_filled_state_shares": {"O": 0.94, "Si": 0.03, "Hf": 0.0, "Ta": 0.0, "Mg": 0.02}, "lowest_empty_state_shares": {"O": 0.36, "Si": 0.0, "Hf": 0.19, "Ta": 0.43, "Mg": 0.01}, "threshold_shift_V": -0.904, "largest_force_left_eV_per_angstrom": 0.12, "dopants": {"Mg": {"effective_coordination_number": 4.33, "oxygen_bond_angstrom": 2.029, "share_of_its_oxygens_on_Si": 0.45, "share_of_its_oxygens_on_Hf": 0.68}, "Ta": {"effective_coordination_number": 5.32, "oxygen_bond_angstrom": 1.967, "share_of_its_oxygens_on_Si": 0.08, "share_of_its_oxygens_on_Hf": 0.92}}, "Si_O_Si_bridges": 42, "oxygens_on_one_Si": 12, "O_O_bonds": 0}, "structure_from_the_learned_potentials": {"cell_angstrom": [10.5, 10.5, 28.0], "elements": "O O O O O Si Si Si Si O Si Si O O O O O O O O Si Si O O Si Si O O O O Si O O Si Si O O Si O O Si Si Si Si O Si O O O O O O Si Si O O O Si O O O O O Si O O O O O Si O O Hf O Hf Hf Hf Hf O O O O O O O O O O O Hf O O O O O O O O O O O O O O Hf Hf Hf O O O O O Hf Hf Hf O O O O O Hf Hf Hf Hf Hf Hf O Hf O Hf Hf O O O O O Hf Hf O O Hf O O O O O Ta Mg O Mg O O O Mg Mg O O Ta Mg O O O Mg", "tags": "0110100111100100111001010110001111000011111110111000011100000000001110012211112111212112212221211212122112122121212112121221222211221111212221121111111111111111111", "positions_angstrom": [[1.5, 6.109, 8.38], [7.817, 1.702, 12.318], [0.959, 10.202, 9.965], [9.453, 1.032, 5.053], [2.357, 9.022, 14.233], [4.208, 8.184, 6.058], [9.647, 2.476, 5.848], [9.516, 8.214, 12.545], [2.075, 8.754, 12.683], [4.269, 9.487, 10.563], [7.991, 4.644, 9.298], [3.072, 6.487, 8.246], [7.533, 4.379, 7.749], [0.628, 7.957, 12.55], [8.498, 3.562, 5.434], [2.8, 2.696, 7.372], [2.465, 1.608, 9.795], [9.365, 0.907, 14.391], [5.749, 7.432, 11.446], [9.347, 2.106, 7.411], [7.524, 4.675, 6.163], [9.409, 2.142, 15.403], [7.769, 8.031, 7.492], [0.785, 1.835, 11.89], [6.704, 9.218, 7.522], [10.459, 6.607, 8.686], [8.51, 7.257, 11.726], [3.265, 4.152, 5.288], [8.193, 6.123, 5.778], [9.105, 8.671, 5.252], [1.657, 0.796, 10.958], [5.614, 3.106, 11.996], [9.06, 0.159, 9.5], [6.813, 2.305, 11.219], [9.963, 10.041, 5.564], [0.976, 9.902, 5.045], [5.645, 8.907, 6.336], [2.952, 1.328, 8.237], [6.14, 1.03, 10.427], [2.214, 10.263, 12.081], [7.071, 6.471, 11.557], [4.284, 7.866, 10.877], [10.045, 9.489, 10.076], [4.96, 2.836, 13.518], [10.214, 7.935, 9.652], [2.338, 2.895, 5.815], [9.514, 9.619, 11.64], [3.745, 6.864, 9.699], [7.129, 5.754, 10.094], [3.351, 7.867, 7.411], [0.69, 3.065, 5.683], [9.98, 10.101, 7.186], [4.397, 5.188, 5.926], [5.237, 10.442, 9.665], [6.054, 9.213, 8.981], [7.002, 5.493, 12.827], [5.934, 4.643, 5.723], [2.359, 10.478, 5.66], [3.961, 5.355, 7.494], [3.424, 9.337, 5.238], [2.252, 0.192, 7.292], [2.692, 1.472, 5.065], [4.458, 0.77, 8.5], [8.807, 7.499, 6.385], [10.143, 7.243, 7.248], [4.354, 6.725, 5.311], [8.913, 8.57, 13.963], [9.524, 5.344, 9.161], [7.699, 3.25, 10.138], [9.003, 0.622, 7.968], [7.481, 0.161, 7.538], [6.824, 10.156, 15.612], [3.98, 5.026, 22.526], [5.13, 3.274, 22.951], [8.177, 8.546, 18.852], [5.574, 3.185, 17.766], [5.591, 6.53, 17.258], [0.432, 3.195, 17.696], [10.379, 3.284, 22.955], [6.8, 10.308, 19.219], [5.398, 1.427, 14.052], [4.152, 10.373, 19.11], [2.687, 3.282, 22.902], [9.266, 6.826, 19.015], [5.45, 5.026, 21.137], [6.939, 4.828, 17.144], [4.049, 6.893, 18.609], [5.449, 8.527, 21.135], [10.376, 10.283, 22.95], [7.889, 8.514, 15.635], [7.934, 10.282, 22.901], [7.976, 8.531, 20.943], [5.45, 1.529, 21.132], [1.584, 8.759, 17.451], [2.685, 10.279, 22.898], [9.586, 1.632, 16.978], [9.361, 3.233, 19.026], [2.729, 1.534, 20.943], [1.681, 10.382, 19.384], [2.727, 8.533, 20.938], [6.879, 1.62, 17.368], [5.127, 10.278, 22.948], [5.124, 6.776, 22.95], [4.354, 1.544, 17.318], [3.0, 8.666, 18.88], [1.315, 10.284, 21.425], [5.669, 10.376, 17.405], [7.978, 5.03, 20.945], [10.375, 6.78, 22.951], [1.589, 3.328, 19.328], [7.933, 6.784, 22.901], [9.328, 10.293, 18.959], [6.568, 3.278, 21.425], [8.249, 1.49, 18.84], [1.318, 3.284, 21.427], [6.853, 6.785, 15.49], [6.739, 6.557, 19.176], [7.979, 1.533, 20.944], [9.286, 8.553, 17.039], [7.937, 3.282, 22.902], [2.914, 5.067, 18.752], [3.977, 8.527, 22.523], [9.228, 8.531, 22.529], [8.273, 5.072, 18.784], [6.564, 6.778, 21.426], [9.231, 5.03, 22.529], [2.683, 6.783, 22.894], [3.983, 1.528, 22.526], [9.807, 4.941, 17.167], [7.316, 4.946, 14.702], [6.566, 10.279, 21.425], [0.199, 8.533, 21.139], [4.107, 9.043, 16.965], [6.822, 3.32, 19.328], [9.293, 5.535, 14.463], [1.62, 6.698, 19.238], [9.231, 1.533, 22.53], [2.739, 8.06, 15.832], [0.201, 1.537, 21.139], [2.728, 5.028, 20.941], [1.313, 6.782, 21.422], [6.648, 8.427, 17.467], [0.269, 3.075, 15.246], [0.199, 5.032, 21.137], [1.826, 4.592, 17.027], [4.413, 4.769, 17.275], [0.355, 5.258, 15.395], [7.225, 1.121, 14.243], [1.687, 4.952, 14.14], [0.405, 10.369, 17.773], [5.476, 4.042, 14.608], [3.389, 3.144, 13.625], [1.672, 1.507, 17.5], [9.561, 0.99, 12.45], [1.534, 3.07, 13.406], [4.038, 3.168, 19.169], [4.056, 6.626, 15.648], [3.029, 1.465, 18.857], [0.26, 7.194, 17.791], [0.965, 6.946, 15.892], [3.176, 7.75, 12.06], [8.068, 3.003, 15.087], [3.572, 4.76, 15.052]]}, "structure_after_r2SCAN": {"cell_angstrom": [10.5, 10.5, 28.0], "elements": "O O O O O Si Si Si Si O Si Si O O O O O O O O Si Si O O Si Si O O O O Si O O Si Si O O Si O O Si Si Si Si O Si O O O O O O Si Si O O O Si O O O O O Si O O O O O Si O O Hf O Hf Hf Hf Hf O O O O O O O O O O O Hf O O O O O O O O O O O O O O Hf Hf Hf O O O O O Hf Hf Hf O O O O O Hf Hf Hf Hf Hf Hf O Hf O Hf Hf O O O O O Hf Hf O O Hf O O O O O Ta Mg O Mg O O O Mg Mg O O Ta Mg O O O Mg", "tags": "0110100111100100111001010110001111000011111110111000011100000000001110012211112111212112212221211212122112122121212112121221222211221111212221121111111111111111111", "positions_angstrom": [[1.5, 6.109, 8.38], [7.856, 1.66, 12.258], [0.981, 10.113, 9.937], [9.453, 1.032, 5.053], [2.315, 8.958, 14.212], [4.208, 8.184, 6.058], [9.647, 2.476, 5.848], [9.563, 8.109, 12.481], [2.105, 8.7, 12.649], [4.297, 9.462, 10.567], [8.019, 4.607, 9.283], [3.072, 6.487, 8.246], [7.533, 4.379, 7.749], [0.679, 7.886, 12.43], [8.498, 3.562, 5.434], [2.8, 2.696, 7.372], [2.444, 1.574, 9.779], [9.368, 0.712, 14.308], [5.793, 7.39, 11.424], [9.347, 2.106, 7.411], [7.524, 4.675, 6.163], [9.436, 1.952, 15.309], [7.769, 8.031, 7.492], [0.762, 1.742, 11.837], [6.704, 9.218, 7.522], [10.457, 6.58, 8.673], [8.544, 7.15, 11.687], [3.265, 4.152, 5.288], [8.193, 6.123, 5.778], [9.105, 8.671, 5.252], [1.657, 0.722, 10.924], [5.642, 3.048, 11.892], [9.094, 0.162, 9.5], [6.862, 2.257, 11.153], [9.963, 10.041, 5.564], [0.976, 9.902, 5.045], [5.645, 8.907, 6.336], [2.952, 1.328, 8.237], [6.204, 0.982, 10.36], [2.238, 10.207, 12.049], [7.089, 6.394, 11.534], [4.326, 7.837, 10.872], [10.044, 9.445, 10.046], [4.984, 2.686, 13.388], [10.182, 7.892, 9.636], [2.338, 2.895, 5.815], [9.498, 9.534, 11.604], [3.753, 6.856, 9.694], [7.133, 5.696, 10.067], [3.351, 7.867, 7.411], [0.69, 3.065, 5.683], [9.98, 10.101, 7.186], [4.397, 5.188, 5.926], [5.242, 10.418, 9.651], [6.039, 9.182, 8.963], [7.01, 5.388, 12.774], [5.934, 4.643, 5.723], [2.359, 10.478, 5.66], [3.961, 5.355, 7.494], [3.424, 9.337, 5.238], [2.252, 0.192, 7.292], [2.692, 1.472, 5.065], [4.458, 0.77, 8.5], [8.807, 7.499, 6.385], [10.143, 7.243, 7.248], [4.354, 6.725, 5.311], [9.005, 8.4, 13.926], [9.547, 5.298, 9.136], [7.764, 3.198, 10.09], [9.003, 0.622, 7.968], [7.481, 0.161, 7.538], [6.824, 9.964, 15.494], [4.069, 4.822, 22.409], [5.219, 3.072, 22.834], [8.238, 8.35, 18.736], [5.636, 2.99, 17.644], [5.647, 6.34, 17.152], [0.496, 3.002, 17.59], [10.469, 3.081, 22.838], [6.873, 10.114, 19.109], [5.416, 1.251, 13.85], [4.225, 10.185, 19.007], [2.777, 3.079, 22.785], [9.327, 6.633, 18.933], [5.539, 4.823, 21.02], [7.009, 4.635, 16.995], [4.112, 6.71, 18.502], [5.538, 8.324, 21.017], [10.465, 10.08, 22.833], [7.899, 8.337, 15.539], [8.023, 10.079, 22.783], [8.065, 8.328, 20.826], [5.54, 1.326, 21.015], [1.625, 8.541, 17.363], [2.774, 10.076, 22.78], [9.629, 1.454, 16.877], [9.434, 3.034, 18.92], [2.818, 1.331, 20.825], [1.758, 10.188, 19.263], [2.816, 8.33, 20.821], [6.931, 1.413, 17.26], [5.216, 10.075, 22.83], [5.214, 6.573, 22.832], [4.398, 1.352, 17.194], [3.071, 8.476, 18.766], [1.404, 10.081, 21.307], [5.712, 10.181, 17.311], [8.067, 4.827, 20.828], [10.465, 6.577, 22.834], [1.672, 3.13, 19.202], [8.022, 6.581, 22.783], [9.396, 10.096, 18.842], [6.658, 3.075, 21.308], [8.311, 1.291, 18.725], [1.407, 3.081, 21.309], [6.874, 6.61, 15.385], [6.805, 6.34, 19.046], [8.069, 1.33, 20.827], [9.312, 8.336, 16.927], [8.026, 3.078, 22.785], [2.98, 4.873, 18.638], [4.067, 8.324, 22.406], [9.317, 8.328, 22.411], [8.345, 4.874, 18.673], [6.653, 6.575, 21.309], [9.32, 4.827, 22.412], [2.773, 6.58, 22.776], [4.072, 1.325, 22.409], [9.876, 4.772, 17.083], [7.346, 4.764, 14.636], [6.655, 10.076, 21.308], [0.288, 8.33, 21.021], [4.142, 8.865, 16.858], [6.894, 3.133, 19.198], [9.321, 5.328, 14.382], [1.686, 6.481, 19.117], [9.321, 1.33, 22.412], [2.768, 7.889, 15.732], [0.29, 1.334, 21.022], [2.818, 4.825, 20.823], [1.402, 6.579, 21.305], [6.683, 8.242, 17.378], [0.295, 2.886, 15.134], [0.288, 4.829, 21.019], [1.885, 4.391, 16.9], [4.48, 4.594, 17.187], [0.4, 5.074, 15.301], [7.228, 0.955, 14.162], [1.719, 4.787, 14.032], [0.476, 10.165, 17.666], [5.506, 3.848, 14.519], [3.415, 2.991, 13.476], [1.724, 1.315, 17.384], [9.563, 0.898, 12.385], [1.554, 2.91, 13.332], [4.121, 2.966, 19.055], [4.073, 6.452, 15.537], [3.094, 1.274, 18.732], [0.307, 6.979, 17.693], [1.007, 6.761, 15.785], [3.246, 7.714, 12.078], [8.094, 2.816, 15.009], [3.612, 4.605, 14.915]]}, "run_times": ["melt and quench of 2 cells with the learned potential PET-MAD, 64 runs (163 atoms): 2,509 to 5,820 s each on 4 vCPUs (AMD EPYC, Intel Xeon).", "r²SCAN relaxation, 128 runs (163 atoms): 96 to 949 s each on 16 vCPUs (AMD EPYC, Intel Xeon).", "HSE06 single point, 4 runs (163 atoms): 372 to 1,101 s each on 16 vCPUs (AMD EPYC, Intel Xeon)."]}